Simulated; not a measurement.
{"step": "CH3C(CH)OH* → CH3C(CH)O* + H*", "face": "CoSi₂(110)", "about": "Part of a network of reactions for the thermal atomic layer deposition of CoSi2 on itself. The slab was cut from the crystal at rev-vdW-DF2's lattice (a = 5.349 Å), and is 7.6 Å thick, with its lowest 60% of atoms held and Co and Si outermost. In rev-vdW-DF2 its surface energy is 16% above that of the lowest face that was tried, (111), at chemical potentials midway between those of the film's equilibria with its two neighbouring solids. In rev-vdW-DF2's tests of this slab with Cl, CO and an adatom, a finer k-mesh than the energies' moved an energy of adsorption by up to 0.03 eV (1.8%), a wider cell (where the site was the same) by 0.02 eV (1.3%), and more held layers by 0.03 eV (1.8%), where the percentages are of those energies' mean size.", "method": "Plane-wave PAW DFT in our DFT code. rev-vdW-DF2 made the structures and vibrations, from starts that learned potentials proposed, and r²SCAN+rVV10, optB88-vdW and RPBE are single points on those structures. optB88-vdW is close kin to rev-vdW-DF2, so their agreement shows little, and RPBE has no dispersion, so it binds large fragments too weakly. A star marks what is adsorbed. Each fragment is alone in its cell on a clean face, where a film that grows is crowded and rough. Energies are electronic, with no zero-point energy unless they say so. The slab is Co30Si60, with its lowest 54 atoms held, in a cell of 1.21 nm² by 25 Å, with a dipole correction. Its k-mesh is 2×2 shifted for structures and 3×3 shifted for energies, which are extrapolated from a Gaussian smearing of 0.2 eV. Each energy had a search for lower electronic states. rev-vdW-DF2's also tested for a magnet, and the other methods have spin only where it found one. Wavenumbers are with the slab held still, so by the reduced mass the stretch of a bond to one of its atoms is too low, by up to about half where that atom is much the lighter. Reactants and products are each at their lowest found, and apart, from runs that aren't among those timed here. Atoms count as bonded within 1.22 times the sum of their covalent radii plus 0.1 Å, and hollows of different stacking aren't told apart.", "search": "The learned potential PET-MAD began 18 scans and 40 guesses with the bonds half made, and refined the lowest, which it also tried at 24 other places. Another learned potential climbed from 32 copies of the lowest tops. DFT tried 3 of the lowest paths, and a lower one may exist. Moves between sites and conformers are taken to be faster than the step. One calculator jumped between all these structures, which is the likely cause of any warning on its trajectory's energy.", "known_errors": ["Against 15 barriers of small molecules on Ru, Rh, Ir and NiAl, derived from measurements (three are those of functionals that match molecular beams, one of them RPBE), the mean absolute error was 0.41 eV (46% of the mean size) in rev-vdW-DF2, 0.50 (55%) in r²SCAN+rVV10, 0.35 (39%) in optB88-vdW and 0.16 (18%) in RPBE. On average rev-vdW-DF2 put the 7 from the gas 0.56 eV (77%) too low, the 5 splittings on the surface 0.29 eV (31%) too low and the 3 recombinations 0.28 eV (22%) too high. In rev-vdW-DF2, 29 differences between them of over 0.2 eV (0.87 on average) were 58% off, and 86% had the right sign. So rev-vdW-DF2 missed our pass mark (0.2 eV and 25%, with differences under 50% off and 85% right in sign). RPBE met it. Trends between faces are barely tested. No measured case had a halogen, a precursor or a large ligand, or was on Mo or a silicide.", "A random 162 steps were searched again on PET-MAD alone, about three times as hard and from another seed. In rev-vdW-DF2 its top was over 0.1 eV lower (about 14% of a typical barrier) in 24, and that much higher in 11. Only 10 of the lower ones were converged saddles that lead to the products, and those were at most 0.5 eV lower.", "As a test of the program alone, VASP made r²SCAN+rVV10 single points on the same structures for 1099 steps of smaller fragments without spin. Its barriers differed from our DFT code's by a mean 0.004 eV (0.6% of their mean size), and by at most 0.03."], "outcome": "The top is a saddle that was converged on DFT's forces, with a negative curvature along its mode. DFT relaxations from its two sides gave the structures before and after it. Those could stop at 0.05 eV/Å, so either may be a shelf and no true minimum.", "top_above_the_reactants_eV": {"rev-vdW-DF2": 0.42, "r²SCAN+rVV10": 0.49, "optB88-vdW": 0.41, "RPBE": 0.47, "range": "0.08 eV, 18% of their mean size (0.08 eV without RPBE)"}, "reaction_energy_eV": {"rev-vdW-DF2": -0.67, "r²SCAN+rVV10": -0.86, "optB88-vdW": -0.69, "RPBE": -0.43, "range": "0.43 eV, 65% of their mean size (0.19 eV without RPBE)", "signs": "agree"}, "rates": {"about": "By transition-state theory, at kT/h over the highest in free energy of the top and the two sides, with no tunnelling, diffusion or count of equivalent paths. Where two fragments meet, a constant is per site, and is to be multiplied by both coverages. The adsorbate's atoms vibrate harmonically on a rigid slab, with imaginary modes and those under 50 cm⁻¹ raised to that, which understates the entropy of what is loosely bound.", "°C": [200, 300, 400], "forward": {"rev-vdW-DF2_zero_point_change_to_the_top_eV": -0.21, "rev-vdW-DF2_prefactor_over_the_top_at_300_°C_per_s": "1.1e+13", "log10_rate_constant_per_s": {"rev-vdW-DF2": [10.7, 11.2, 11.5], "r²SCAN+rVV10": [10.0, 10.6, 11.0], "optB88-vdW": [10.8, 11.2, 11.6], "RPBE": [10.2, 10.7, 11.1], "range": [0.8, 0.6, 0.6], "range_without_RPBE": [0.8, 0.6, 0.6]}}, "backward": {"rev-vdW-DF2_zero_point_change_to_the_top_eV": -0.08, "rev-vdW-DF2_prefactor_over_the_top_at_300_°C_per_s": "9.0e+13", "log10_rate_constant_per_s": {"rev-vdW-DF2": [3.2, 5.1, 6.5], "r²SCAN+rVV10": [0.4, 2.9, 4.6], "optB88-vdW": [3.0, 5.0, 6.4], "RPBE": [5.2, 6.8, 7.9], "range": [4.8, 3.9, 3.3], "range_without_RPBE": [2.8, 2.2, 1.9]}}}, "in_rev-vdW-DF2": {"apart": {"CH3C(CH)OH*": "C to 1 Co and 1 Si", "CH3C(CH)O*": "C to 1 Co and 1 Si; C to 1 Co; O to 1 Si", "H*": "H to 1 Co and 1 Si"}, "along_the_path": {"before": {"eV_against_the_top_on_the_structures_mesh": -0.32, "parting_O8–H9_Å": 1.01, "bonded": "C to 2 Si"}, "top": {"eV_against_the_top_on_the_structures_mesh": 0.0, "parting_O8–H9_Å": 1.38, "bonded": "C to 2 Si; H to 1 Co"}, "after": {"eV_against_the_top_on_the_structures_mesh": -0.63, "parting_O8–H9_Å": 2.49, "bonded": "C to 2 Si; O to 1 Si; H to 1 Co and 1 Si"}}, "at_the_top": {"bonds_to_the_slab_Å": {"C1–Si(s)": [1.93, 2.0], "H9–Co(s)": [1.79]}, "own_bonds_Å": {"C1–H2": 1.1, "C1–C3": 1.45, "C3–C4": 1.5, "C4–H5": 1.1, "C4–H6": 1.1, "C4–H7": 1.09, "C3–O8": 1.26}, "bader_charge_e": -1.06, "bader_charges_e": {"C1": -1.13, "H2": 0.05, "C3": 0.81, "C4": 0.01, "H5": 0.04, "H6": 0.04, "H7": 0.04, "O8": -1.07, "H9": 0.15}, "work_function_eV": {"clean": 5.09, "with_it": 4.53}, "d_band_centre_of_the_bonded_atoms_when_clean_eV": -1.17, "largest_move_of_a_slab_atom_Å": 0.1, "wavenumbers_cm-1": "1035i 48 70 90 121 220 266 356 521 590 622 722 855 884 935 960 1002 1114 1288 1340 1404 1419 1527 2940 2987 2997 3059", "structure_Å": "C1 0.00 0.00 1.39; H2 0.47 -0.91 1.78; C3 -0.30 0.95 2.44; C4 0.42 0.87 3.74; H5 1.51 0.84 3.56; H6 0.15 -0.08 4.25; H7 0.17 1.72 4.39; O8 -1.15 1.88 2.29; H9 -1.91 1.70 1.16; Si(s) -1.31 -0.32 0.00; Si(s) 1.28 0.63 -0.01; Co(s) -3.15 1.10 0.01"}}, "run_times": ["a search for a fragment's poses with the learned potential PET-MAD (99 atoms): 870 s on 16 vCPUs (AMD EPYC).", "a search for a step's saddles with the learned potential PET-MAD (99 atoms): 1,681 s on 16 vCPUs (AMD EPYC).", "rev-vdW-DF2 search for a saddle and its ends in our DFT code, with the learned potential PET-MAD choosing the steps, 2 runs (99 atoms): 492 to 1,370 s each on 16 vCPUs (AMD EPYC, Intel Xeon).", "rev-vdW-DF2 relaxation of a slab in our DFT code (90 atoms): 25 s on 16 vCPUs (AMD EPYC).", "rev-vdW-DF2 single point on a slab in our DFT code, with a search for lower electronic states, 3 runs (90 to 99 atoms): 59 to 505 s each on 16 vCPUs (AMD EPYC, Intel Xeon).", "r²SCAN+rVV10 single point on a slab in our DFT code, with a search for lower electronic states, 2 runs (90 to 99 atoms): 132 to 165 s each on 16 vCPUs (AMD EPYC).", "optB88-vdW single point on a slab in our DFT code, with a search for lower electronic states, 2 runs (90 to 99 atoms): 116 to 154 s each on 16 vCPUs (Intel Xeon).", "RPBE single point on a slab in our DFT code, with a search for lower electronic states, 2 runs (90 to 99 atoms): 35 to 38 s each on 16 vCPUs (AMD EPYC).", "searches for saddles and their ends with a learned potential, and not DFT (99 atoms): 27 s on one shared H100.", "rev-vdW-DF2 force constants of an adsorbate by finite differences in our DFT code, 2 runs (99 atoms): 350 to 458 s each on 16 vCPUs (AMD EPYC)."]}